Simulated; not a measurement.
{"formula": "Y2MgSi2", "space_group": "P4/mbm", "property": "band gap", "method": {"name": "HSE06, without phonons or spin–orbit coupling", "program": "dft", "known_error": "In our tests HSE06 closed several narrow gaps, of up to 0.3 eV, and an optical one of 0.75 eV. A zero can also be false where the real crystal has a lower symmetry."}, "values": {"band_gap_eV": 0.0}, "structure": {"cell": {"a": 7.182, "c": 4.22}, "sites": [["Y", "4g", 0.1788, 0.6788, 0], ["Mg", "2b", 0, 0, 0.5], ["Si", "4h", 0.3826, 0.8826, 0.5]], "relaxed_in": "r²SCAN", "starting_structure": "a calculated one from the Materials Project"}, "ground_state": {"method": "r²SCAN", "program": "dft", "energy_above_hull_meV_per_atom": 0, "band_gap_eV": 0.0, "magnetic_order": "none"}, "run_times": {"this_property": ["HSE06 single point with band energies (10 atoms, 64 k-points, bands at 6 k-points): 73 s on 16 vCPUs (AMD EPYC)."]}}